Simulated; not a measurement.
{"guest": "Ir", "face": "NiSi(111)", "about": "Ir in place of Ni, from the face inwards. That bears on whether it gathers at the face of a growing film of NiSi, or is buried in it. The face was cut from the crystal with a = 5.16, b = 3.36, c = 5.60 Å, with Ni and Si outermost.", "method": "Plane-wave PAW DFT in VASP 6.6.1, with its usual datasets at 450 eV. rev-vdW-DF2 made the structures, from the proposals of the learned potential PET-MAD. RPBE, BEEF-vdW and r²SCAN+rVV10 are single points on those, with all lengths scaled to each one's own lattice. The face is an ideal one, in a small cell with no other defect, and energies are electronic unless they say otherwise. The slab is Ni36Si40, 10.7 Å thick with its lowest 26 atoms held, in a cell of 0.77 nm² by 24.3 Å. Its k-mesh is 2×3 shifted for structures and 4×5 shifted for energies, which are extrapolated from a Gaussian smearing of 0.2 eV, and have a dipole correction. The slab's runs have no spin, and each state was tested for a magnet from one start in rev-vdW-DF2. As the clean slab relaxed, an atom moved by 0.33 Å from the ideal cut. Against rev-vdW-DF2's, lengths are +1.0% in RPBE, +0.5% in BEEF-vdW, -0.8% in r²SCAN+rVV10. The guest is counted from solid Ir, and the atom that it replaces from ferromagnetic solid Ni, which needn't be in equilibrium with this compound.", "search": "One Ni atom was replaced in each of 4 of its planes. At each site, PET-MAD relaxed 32 starts up to 1.5 Å off the site, and DFT the lowest one or two that stayed within 2.4 Å of it and left the other atoms on theirs. Any structure in which whole planes of the film had slid was set aside, even if lower, since these values are for the unfaulted film. The guest may be lower between the atoms, on top of the face, or where a neighbour has filled the site, none of which is sought here, and nor is any barrier.", "known_errors": ["Our check against measurements, mostly quoted ones, had only lone atoms in pure metals, with no halogen and only two on a lattice site. It added the interstitials' zero-point energies. For the deepest H's energy against the enthalpy of solution in the bulk, in 14 cases (H), rev-vdW-DF2 was off by a mean 0.11 eV (24% of their mean size), and by 21% in the changes between them, which met our mark. The first figure is 42% in RPBE, 52% in BEEF-vdW and 23% in r²SCAN+rVV10. For the face's state against the deepest, beside the enthalpy of segregation, in 15 cases (C, S, Si and H), rev-vdW-DF2 was off by a mean 0.29 eV (23% of their mean size), and by 56% in the changes between them, which missed our mark. The first figure is 25% in RPBE, 25% in BEEF-vdW and 30% in r²SCAN+rVV10. Those on a lattice site were off by 0.70 eV (50%) and 0.75 eV (79%), against measurements that we had marked beforehand as weak.", "In random samples, the differences between a case's states and tops moved by a mean 0.01 eV (1% of their mean size) and at most 0.10 eV, in 174 cases, with two more k-points each way in rev-vdW-DF2. Lone atoms' formation energies then moved by a mean 0.01 eV (1% of their mean size) and at most 0.14 eV, in 171 cases. The Bader charges' grid wasn't tested.", "Our DFT code, a second code with its own datasets, differed on the energies between states and tops by a mean 0.02 eV (1% of their mean size) and at most 0.14 eV, in 122 cases, and in r²SCAN+rVV10 by a mean 0.02 eV (1% of their mean size) and at most 0.15 eV, in 122 cases. It didn't repeat the formation energies.", "On lattice sites, a larger slab moved those differences in rev-vdW-DF2 by a mean 0.11 eV (13% of their mean size) and at most 0.53 eV, in 18 cases, and the formation energies by a mean 0.09 eV (5% of their mean size) and at most 0.59 eV, in 20 cases.", "Between the atoms, a larger slab moved those differences in rev-vdW-DF2 by a mean 0.08 eV (4% of their mean size) and at most 0.37 eV, in 9 cases, and the formation energies by a mean 0.05 eV (4% of their mean size) and at most 0.20 eV, in 9 cases.", "With three times the starts, on the same potential, 1 of 119 states and 1 of 15 tops were new or over 0.05 eV lower."], "sites": [{"site_under_the_outermost_atoms_Å": 0.3, "the_guest_lies": "in the site", "formation_energy_eV": {"rev-vdW-DF2": -0.46, "RPBE": -0.63, "BEEF-vdW": -0.57, "r²SCAN+rVV10": -0.7, "range": "0.24 eV, 41% of their mean size", "signs": "agree"}, "energy_over_that_at_4.0_Å_eV": {"rev-vdW-DF2": -0.2, "RPBE": -0.23, "BEEF-vdW": -0.22, "r²SCAN+rVV10": -0.27, "range": "0.07 eV, 30% of their mean size", "signs": "agree"}, "in_rev-vdW-DF2": {"move_off_the_site_Å": 0.08, "height_over_the_clean_face's_outermost_atoms_Å": -0.2, "nearest_neighbours_Å": {"Si": [2.31, 2.36, 2.38, 2.38, 2.49], "Ni": [2.69, 2.79]}, "bader_charge_e": -1.5, "largest_move_of_a_film_atom_Å": 0.14, "it_and_its_neighbours_Å": "Ir 0.00 0.00 -0.20; Si 0.27 -0.27 -2.49; Si 2.34 -0.23 0.01; Si 0.22 2.37 -0.20; Si -2.30 -0.63 -0.21; Si 0.95 -2.27 -0.59; Ni -2.12 1.62 -0.54; Ni 1.90 1.43 -1.67"}}, {"site_under_the_outermost_atoms_Å": 0.5, "the_guest_lies": "in the site", "formation_energy_eV": {"rev-vdW-DF2": -0.12, "RPBE": -0.29, "BEEF-vdW": -0.22, "r²SCAN+rVV10": -0.3, "range": "0.18 eV, 77% of their mean size", "signs": "agree"}, "energy_over_that_at_4.0_Å_eV": {"rev-vdW-DF2": 0.14, "RPBE": 0.11, "BEEF-vdW": 0.12, "r²SCAN+rVV10": 0.13, "range": "0.03 eV, 24% of their mean size", "signs": "agree"}, "in_rev-vdW-DF2": {"move_off_the_site_Å": 0.13, "height_over_the_clean_face's_outermost_atoms_Å": -0.4, "nearest_neighbours_Å": {"Si": [2.34, 2.35, 2.39, 2.45, 2.45], "Ni": [2.69, 2.69, 2.83]}, "bader_charge_e": -1.43, "largest_move_of_a_film_atom_Å": 0.12, "it_and_its_neighbours_Å": "Ir 0.00 0.00 -0.40; Si -0.09 -2.34 -0.25; Si -1.01 2.07 0.06; Si 0.05 0.57 -2.72; Si 2.32 0.75 -0.20; Si -2.44 0.04 -0.61; Ni 2.16 -1.60 -0.24; Ni 0.99 2.30 -1.40; Ni 0.05 -1.72 -2.65"}}, {"site_under_the_outermost_atoms_Å": 1.7, "the_guest_lies": "in the site", "formation_energy_eV": {"rev-vdW-DF2": -0.37, "RPBE": -0.5, "BEEF-vdW": -0.42, "r²SCAN+rVV10": -0.56, "range": "0.19 eV, 41% of their mean size", "signs": "agree"}, "energy_over_that_at_4.0_Å_eV": {"rev-vdW-DF2": -0.11, "RPBE": -0.1, "BEEF-vdW": -0.08, "r²SCAN+rVV10": -0.13, "range": "0.05 eV, 48% of their mean size", "signs": "agree"}, "in_rev-vdW-DF2": {"move_off_the_site_Å": 0.18, "height_over_the_clean_face's_outermost_atoms_Å": -1.52, "nearest_neighbours_Å": {"Si": [2.34, 2.38, 2.41, 2.43, 2.43, 2.55], "Ni": [2.71, 2.73, 2.74]}, "bader_charge_e": -1.56, "largest_move_of_a_film_atom_Å": 0.31, "it_and_its_neighbours_Å": "Ir 0.00 0.00 -1.52; Si 1.01 1.71 -0.28; Si 1.72 0.06 -3.16; Si -1.37 1.45 -2.86; Si -1.88 0.89 -0.26; Si 0.39 -1.75 0.13; Si -1.63 -1.73 -2.44; Ni 0.93 2.27 -2.66; Ni -1.92 -1.46 -0.23; Ni 2.32 -1.44 -1.34"}}, {"site_under_the_outermost_atoms_Å": 4.0, "the_guest_lies": "in the site", "formation_energy_eV": {"rev-vdW-DF2": -0.26, "RPBE": -0.4, "BEEF-vdW": -0.35, "r²SCAN+rVV10": -0.42, "range": "0.16 eV, 45% of their mean size", "signs": "agree"}, "in_rev-vdW-DF2": {"move_off_the_site_Å": 0.04, "height_over_the_clean_face's_outermost_atoms_Å": -3.94, "nearest_neighbours_Å": {"Si": [2.35, 2.37, 2.39, 2.44, 2.45, 2.47], "Ni": [2.69, 2.72, 2.74, 2.8]}, "bader_charge_e": -1.59, "largest_move_of_a_film_atom_Å": 0.11, "it_and_its_neighbours_Å": "Ir 0.00 0.00 -3.94; Si -1.76 -0.12 -2.37; Si -0.89 -1.70 -5.34; Si 1.37 -1.51 -2.70; Si -0.61 1.53 -5.73; Si 1.73 -0.94 -5.38; Si 1.63 1.67 -3.13; Ni -0.95 -2.32 -2.95; Ni 1.74 1.38 -5.49; Ni -2.34 1.40 -4.19; Ni -0.08 1.56 -1.61"}}], "run_times": ["rev-vdW-DF2 single points on a crystal at several volumes in VASP, 3 runs (1 to 8 atoms): 356 to 1,259 s each on 16 vCPUs (AMD EPYC).", "RPBE single points on a crystal at several volumes in VASP, 3 runs (1 to 8 atoms): 35 to 200 s each on 16 vCPUs (AMD EPYC).", "BEEF-vdW single points on a crystal at several volumes in VASP, 3 runs (1 to 8 atoms): 226 to 592 s each on 16 vCPUs (AMD EPYC, Intel Xeon).", "r²SCAN+rVV10 single points on a crystal at several volumes in VASP, 3 runs (1 to 8 atoms): 80 to 719 s each on 16 vCPUs (AMD EPYC).", "a search with the learned potential PET-MAD, 5 runs (76 atoms): 37 to 86 s each on 16 vCPUs (AMD EPYC, Intel Xeon).", "rev-vdW-DF2 relaxation of a slab in VASP, with the learned potential PET-MAD choosing the steps, 7 runs (76 atoms): 448 to 832 s each on 16 vCPUs (AMD EPYC, Intel Xeon).", "rev-vdW-DF2 single point on a slab in VASP, with Bader's charges by critic2, 5 runs (76 atoms): 673 to 1,146 s each on 16 vCPUs (AMD EPYC, Intel Xeon).", "RPBE, BEEF-vdW and r²SCAN+rVV10 single points on a slab in VASP, 5 runs (76 atoms): 3,462 to 4,564 s each on 16 vCPUs (AMD EPYC, Intel Xeon).", "rev-vdW-DF2 test for spin in VASP, 5 runs (76 atoms): 2,261 to 7,234 s each on 16 vCPUs (AMD EPYC, Intel Xeon)."]}